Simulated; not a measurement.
{"formula": "AgZn2GaSe4", "space_group": "I-42m", "property": "spin–orbit splittings at the band edges", "method": {"name": "r²SCAN with spin–orbit coupling", "program": "dft", "known_error": "In our tests on 11 semiconductors with no atom heavier than tellurium, r²SCAN's split-off energies were typically 5% under the measured ones (in Carrier and Wei, arXiv:cond-mat/0403409), while its gaps are usually too narrow, and its spin splittings have had only one test against measurement (Sakano et al., arXiv:1205.3005)."}, "notes": ["The bands, and so the gap, were made self-consistent with spin–orbit coupling, with no atom moved.", "Coordinates of k are in the reciprocal axes of the conventional cell.", "The remaining notes are on the crystal's structure and ground state.", "r²SCAN puts Cu's and Ag's filled d levels too high, so such a compound's gap is typically 0.6 to 1.1 eV too narrow, and can close."], "caution": "The crystal's structure or ground state is in some doubt; see the notes after the results.", "structure": {"cell": {"a": 5.824, "c": 11.213}, "sites": [["Ag", "2a", 0, 0, 0], ["Zn", "4d", 0, 0.5, 0.25], ["Ga", "2b", 0, 0, 0.5], ["Se", "8i", 0.2346, 0.2346, 0.3707]], "relaxed_in": "r²SCAN", "starting_structure": "a calculated one from the Materials Project"}, "values": {"r²SCAN_gap_without_the_coupling_eV": 1.27, "r²SCAN_gap_with_the_coupling_eV": 1.19, "valence_top_at": "near k = (0.01, 0, 0)", "conduction_bottom_at": "Γ", "valence_split_off_energy_eV": 0.26, "valence_spin_splitting_meV": 5, "valence_spin_splitting_coefficient_α_eV_Å": 0.2, "conduction_spin_splitting_meV": 0, "conduction_spin_splitting_coefficient_α_eV_Å": "under 0.05"}, "ground_state": {"method": "r²SCAN", "program": "dft", "energy_above_hull_meV_per_atom": 9, "magnetic_order": "none"}, "notes_on_the_results": {"notes": ["Without the coupling, the valence edge at Γ has three levels within 61 meV. With it, the second pair of levels there lies 44 meV lower than the first, and the third 291 meV lower. That fits one threefold level which the crystal field has split, with a split-off energy of 264 meV, though the levels' orbitals weren't examined.", "Without the coupling, the conduction edge isn't a threefold level that lies clear of the other bands, so it gets no split-off energy.", "Spins at the valence edge: the band's two branches lie 4.5 meV apart. The edge lies 0.011 Å⁻¹ from Γ, where time reversal makes them meet, and 1.1 meV higher than the band there. Near Γ they part by 2αk, with a linear coefficient α of 0.20 eV Å across [0 0 1] and next to nothing along it. The spins turn the opposite way to k as k goes round the point, in Dresselhaus's pattern. Their component along any one axis makes up at most 50% of their squared length, with each direction of k weighted by its splitting squared.", "Spins at the conduction edge: the band's two branches lie within 1 meV of each other. Near Γ they have no splitting that is linear in k, or one with a coefficient under 0.05 eV Å.", "The remaining notes are on the crystal's structure and ground state.", "Learned potentials relaxed some other structures of this formula and put them higher, and DFT didn't calculate them, so one may still be lower."]}, "run_times": {"this_property": ["r²SCAN+SOC single point with band energies (8 atoms, 75 k-points, with a search for the band edges): 1.8 min on 16 vCPUs (Intel Xeon)."]}}